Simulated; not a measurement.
{"formula": "Mn3AsO8", "space_group": "P6_3mc", "property": "magnetocrystalline anisotropy and orbital moments", "method": {"name": "r²SCAN with spin–orbit coupling, by second variation with a local stand-in for r²SCAN's exchange–correlation kernel in the spins' response", "program": "dft", "known_error": "On 20 ferromagnetic metals in our tests, given their measured structures and orders, it had the measured easy direction for 15 and the anisotropy constant within a factor of two for 10, but another order can reverse its sign."}, "notes": ["The finest k-mesh has 1,960 points, with 140 empty bands and a smearing of 0.1 eV.", "An element's sites are numbered as they come in the structure.", "The remaining notes are on the crystal's structure and ground state.", "r²SCAN+U can choose the wrong magnetic order, or give one to a crystal that really has none."], "caution": "The crystal's structure or ground state is in some doubt; see the notes after the results.", "values": {"anisotropy_constant_MJ_per_m3": null}, "structure": {"cell": {"a": 5.759, "c": 8.651}, "sites": [["Mn", "6c", 0.1684, 0.8316, 0], ["As", "2b", "1/3", "2/3", 0.2794], ["O", "2a", 0, 0, 0.0987], ["O", "2b", "1/3", "2/3", 0.894], ["O", "6c", 0.1765, 0.8235, 0.3873], ["O", "6c", 0.4769, 0.5231, 0.1394]], "relaxed_in": "r²SCAN+U (U = 1.7 eV on Mn)", "starting_structure": "a calculated one from the Alexandria database"}, "ground_state": {"method": "r²SCAN+U", "program": "dft", "energy_above_hull_meV_per_atom": 98, "magnetic_order": "ferromagnetic"}, "notes_on_the_results": {"notes": ["None of the figures below is given as a value, since it is an oxide or a halide that comes out as a metal, which is often false and then spoils the anisotropy.", "Spin–orbit coupling is added to the collinear state by second variation. In r²SCAN the spin moments within atomic spheres are Mn 2.83, O1 0.04, O3 0.04 μB. This calculation leaves out the U, so its moments and gap differ from the ground state's. The net spin moment gives μ₀M = 0.94 T.", "The easy axis comes out as c. Spins at right angles to it, along a, cost 0.040 meV per magnetic atom more, so K = 0.156 MJ/m³, to within about 0.002 from the k-points and their smearing.", "Orbital moments within atomic spheres, in second variation, with the spins along c and then along a, and positive where parallel to the atom's spin: Mn −0.016 and −0.014; O1 0.002 and 0.002 μB.", "The remaining notes are on the crystal's structure and ground state.", "The ground state's Fermi level lies about 0.5 eV above a gap of about 1.3 eV, with 2 electrons between them for every 24 atoms.", "The crystal comes out as a metal with its U, which suits insulators: a U favours moments, and an order of charges or orbitals that would open a gap can be missed."]}, "run_times": {"this_property": ["r²SCAN single point with force-theorem magnetic anisotropy, 2 runs (24 atoms, 245 k-points, spin-polarised): 1.8 min and 9.9 min (1,960-point k-mesh for the non-self-consistent bands) on 16 vCPUs (Intel Xeon).", "pymatgen, Ewald sums of magnetic dipoles: 1 s on 4 vCPUs (Intel Xeon).", "Together these used 3.1 vCPU-hours."]}}